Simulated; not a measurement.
{"formula": "ZrTi5Ni6", "space_group": "Cmmm", "property": "plasma frequency and Fermi velocity", "method": {"name": "r²SCAN", "program": "The DFT code and BoltzTraP2 26.3.1", "known_error": "In our tests on 28 metals, its plasma frequencies missed the measured ones by 13% in the median and were mostly too high, most of all in the magnets Fe and FeSn, at 1.7 and 2.6 times the measured."}, "notes": ["BoltzTraP2 interpolated the bands from 5632 irreducible k-points. The sums over the Fermi surface are at 300 K, without spin–orbit coupling. The plasma frequency is Drude's, unscreened. All electrons are taken to have one mean free path λ, which isn't calculated. Correlations that make electrons heavier are left out.", "These are the figures of the magnetic order that is given, and can change much with that order.", "The remaining notes are on the crystal's structure and ground state.", "r²SCAN can give a metal moments that are too large, or that the real one lacks, and can choose the wrong order."], "structure": {"cell": {"a": 4.165, "b": 12.491, "c": 6.429}, "sites": [["Zr", "2a", 0, 0, 0], ["Ti", "2d", 0, 0, 0.5], ["Ti", "4i", 0, 0.3243, 0], ["Ti", "4j", 0, 0.3339, 0.5], ["Ni", "4l", 0, 0.5, 0.284], ["Ni", "8n", 0, 0.1679, 0.2847]], "relaxed_in": "r²SCAN", "starting_structure": "a calculated one from the Alexandria database"}, "values": {"plasma_frequency_eV": 4.19, "rms_fermi_velocity_1e5_m_per_s": 3.7, "resistivity_times_mean_free_path_1e-16_ohm_m2": 10.9, "lowest_plasma_frequency_eV": 2.19, "highest_plasma_frequency_eV": 5.0, "resistivity_times_mean_free_path_along_best_axis_1e-16_ohm_m2": 7.47, "resistivity_times_mean_free_path_along_worst_axis_1e-16_ohm_m2": 44.2}, "ground_state": {"method": "r²SCAN", "program": "dft", "energy_above_hull_meV_per_atom": 61, "magnetic_order": "antiferromagnetic"}, "notes_on_the_results": {"notes": ["The plasma frequency is 5.00 eV along a, 4.77 along b and 2.19 along c, with a root mean square of 4.19. On their own k-mesh, these sums have 0.68 states per eV and atom at the Fermi level.", "The resistivity times λ is 7.47 × 10⁻¹⁶ Ω m² along a, 8.40 along b and 44.2 along c, with a harmonic mean of 10.9."]}, "run_times": {"this_property": ["r²SCAN single point with band energies, 51 runs (24 atoms, 288 k-points, spin-polarised): from 78 s (bands at 160 k-points) to 9.1 min (bands at 235 k-points) on 16 vCPUs, summing to 2.6 h.", "BoltzTraP2, band interpolation and Boltzmann transport, 5 runs (24 atoms, 36 bands): from 7 s (54 irreducible k-points) to 37 s (2,024 irreducible k-points) on 4 vCPUs (AMD EPYC), summing to 74 s.", "BoltzTraP2, band interpolation and Boltzmann transport (24 atoms, 36 bands, 5,632 irreducible k-points): 2.9 min on 32 vCPUs (AMD EPYC).", "Together these used 43 vCPU-hours."]}}